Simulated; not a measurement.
{"formula": "PrB3O6", "space_group": "C2/c", "property": "surface energy and band edges", "of": {"face": "(1 1 0)", "termination": "O, with O at 0.17 Å and B at 0.41 Å beneath it as cut"}, "method": {"name": "r²SCAN on a slab, with HSE06 for the band edges that are marked so", "program": "our DFT code", "known_error": "In our tests on ten faces, ionisation energies were on average 0.4 eV off in HSE06 and 0.8 in r²SCAN, and up to 1.1 and 1.7 too low (MgO), and seven faces' affinities 0.3 and 0.4 eV off on average, and up to 0.9 and 1.2; the surface energy is untested."}, "notes": ["The cut parts groups that share a corner in the crystal, and leaves the bridging O on only one of them. Such a face may bond again in a way that wasn't found, and lie much lower.", "The band edges are the crystal's own, and leave out the face's states in the gap.", "The cut breaks 5.5 B–O (1.38 Å) and 5.5 Pr–O (2.40 Å) bonds per nm², for the two new faces together.", "The band edges leave out the 4f levels of Pr, which may really lie in the gap and set the ionisation energy or the affinity.", "The slab is bare and stoichiometric. A learned potential (PET-OMat) chose its cut and starting positions, from which r²SCAN relaxed it, with its middle held. A reconstruction may have been missed.", "The remaining notes are on the crystal's structure and ground state.", "Pr is calculated as trivalent, with its 4f electrons held in the core, so their moment and levels are left out. Its PAW file is pslibrary's, regenerated with an added f projector that was set by agreement with VASP.", "Pr's filled 4f level can really lie above the anions' bands, and narrow the gap greatly.", "The gap in r²SCAN is usually too narrow, unless a real 4f level lies inside it."], "caution": "Some of these results are doubtful; see the notes after them.", "values": {"surface_energy_J_per_m2": 1.02, "ionisation_energy_eV": 7.89, "electron_affinity_eV": 1.71, "ionisation_energy_hse06_eV": 8.76, "electron_affinity_hse06_eV": 1.43, "gap_at_face_eV": 5.28, "filled_surface_states_above_valence_top_eV": 0.77, "empty_surface_states_below_conduction_bottom_eV": 0.14, "tensile_surface_stress_averaged_over_directions_N_per_m": 1.3, "outer_atoms_move_out_from_slab_middle_A": {"O": -0.02}}, "structure": {"cell": {"a": 9.852, "b": 8.141, "c": 6.421, "beta": 126.71}, "sites": [["Pr", "4e", 0, 0.1981, 0.25], ["B", "4e", 0, 0.7787, 0.25], ["B", "8f", 0.2257, 0.4319, 0.0826], ["O", "8f", 0.1025, 0.3122, 0.9915], ["O", "8f", 0.1058, 0.1128, 0.7135], ["O", "8f", 0.2009, 0.414, 0.4998]], "relaxed_in": "r²SCAN", "starting_structure": "a measured one from the Crystallography Open Database", "slab": {"atoms": 60, "thickness_A": 17.0, "surface_cell": {"a": 6.39, "b": 6.42, "gamma": 117.4}}}, "ground_state": {"method": "r²SCAN", "program": "our DFT code", "energy_above_hull_meV_per_atom": 0, "magnetic_order_without_4f_moments": "none"}, "notes_on_the_results": {"notes": ["Relaxing forms new B–O bonds of 1.41 Å in place of severed ones.", "The gap is wider than any in our tests, so the band edges may be off by more than in those."]}, "run_times": {"this_property": ["The learned potential PET-OMat, first guess at the structure, which DFT may not use (20 atoms): 10 s on 4 vCPUs (AMD EPYC).", "The learned potential PET-OMat, screening and relaxations of candidate slabs, 3 runs (at most 128 atoms): from 3.6 min (1 face) to 13 min (13 faces) on 16 vCPUs (AMD EPYC), summing to 22 min.", "Our DFT code, r²SCAN relaxation in a fixed cell, 6 runs (cell with vacuum): from 25 s (40 atoms, 9 k-points, 9 steps) to 1.7 min (120 atoms, 6 k-points, 5 steps) on 16 vCPUs (Intel Xeon), summing to 5.2 min.", "Our DFT code, r²SCAN single point, 7 runs (cell with vacuum): from 21 s (60 atoms, 12 k-points) to 44 s (80 atoms, 9 k-points) on 16 vCPUs (Intel Xeon), summing to 3.2 min.", "Our DFT code, r²SCAN single point, 5 runs: from 14 s (20 atoms, 80 k-points) to 29 s (60 atoms, 4 k-points, cell with vacuum) on 4 vCPUs (Intel Xeon), summing to 99 s.", "Our DFT code, r²SCAN single point with band energies, 3 runs (cell with vacuum): from 39 s (60 atoms, 16 k-points, bands at 20 k-points) to 93 s (120 atoms, 9 k-points, bands at 16 k-points) on 16 vCPUs (Intel Xeon), summing to 3.4 min.", "Our DFT code, r²SCAN single point with band energies, 2 runs (20 atoms, bands at 1 k-point): 7 s (3×3×3 k-mesh) and 9 s (45 k-points) on 4 vCPUs (Intel Xeon).", "Our DFT code, HSE06 single point with band energies (20 atoms, 3×3×3 k-mesh, bands at 3 k-points): 71 s on 16 vCPUs (Intel Xeon).", "Our DFT code, HSE06 single point, 3 runs (4 k-points, cell with vacuum): from 3.0 min (40 atoms) to 40 min (80 atoms) on 16 vCPUs, summing to 49 min.", "Together these used 22 vCPU-hours.", "These runs were for 3 cuts of its faces together."]}}